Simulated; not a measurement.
{"formula": "Na3Ba3AsP2", "space_group": "P-62m", "property": "electric field gradients and quadrupole couplings", "method": {"name": "r²SCAN+rVV10", "program": "dft", "known_error": "In our tests on 74 crystals, 83 quadrupole couplings of various elements lay typically 10% from the measured ones, and within 25% four times in five, though small ones can be far off."}, "notes": ["The gradients are for atoms at rest. Vzz is the tensor's principal value of largest size. A coupling is the size of eQVzz/h, for the isotope's tabulated quadrupole moment Q (Stone, IAEA, INDC(NDS)-0833, 2021).", "The remaining notes are on the crystal's structure and ground state.", "The gap in r²SCAN+rVV10 is typically 20 to 30% too narrow, by our tests."], "values": {"sites": {"Na": {"Vzz_1e21_V_per_m2": -0.49, "asymmetry": 0.09, "isotope": "23Na", "quadrupole_coupling_size_MHz": 1.23, "highest_NQR_line_MHz": 0.615}, "Ba": {"Vzz_1e21_V_per_m2": 12.3, "asymmetry": 0.08, "isotope": "137Ba", "quadrupole_coupling_size_MHz": 70.2, "highest_NQR_line_MHz": 35.2}, "As": {"Vzz_1e21_V_per_m2": -1.71, "asymmetry": 0.0, "Vzz_axis": "along c", "isotope": "75As", "quadrupole_coupling_size_MHz": 12.8, "highest_NQR_line_MHz": 6.42}, "P": {"Vzz_1e21_V_per_m2": -1.6, "asymmetry": 0.0}}}, "structure": {"cell": {"a": 7.949, "c": 4.699}, "sites": [["Na", "3f", 0.2443, 0, 0], ["Ba", "3g", 0.5809, 0, 0.5], ["As", "1b", 0, 0, 0.5], ["P", "2c", "1/3", "2/3", 0]], "relaxed_in": "r²SCAN+rVV10", "starting_structure": "a calculated one from the Open Quantum Materials Database"}, "ground_state": {"method": "r²SCAN+rVV10", "program": "dft", "energy_above_hull_meV_per_atom": 0, "magnetic_order": "none"}, "notes_on_the_results": {"notes": ["By Löwdin's projections, As's p orbital along the axis of Vzz holds 1.53 electrons, and the two across it 1.42 each on average. These counts move charge from anions to cations, so they compare only between sites with like neighbours, and to about 0.03 electron. In our tests an imbalance of under 0.2 electron followed the gradient poorly."]}, "run_times": {"this_property": ["r²SCAN+rVV10 single point with electric field gradients (9 atoms, 200 k-points): 27 s on 4 vCPUs (Intel Xeon).", "r²SCAN+rVV10 single point (9 atoms, 200 k-points): 37 s on 4 vCPUs (Intel Xeon).", "Together these used 4.3 vCPU-minutes."]}}